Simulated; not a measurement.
{"formula": "NaNiO2", "space_group": "C2/m", "property": "the elastic constants, and the bulk, shear and Young's moduli", "method": {"name": "small strains, starting from the crystal as relaxed in LAK", "program": "VASP 6.6.1", "run_in": "LAK", "as_run": ["VASP strained the relaxed crystal, in LAK."], "in_general": "The cell is strained slightly along each independent direction, its atoms are relaxed, and the elastic constants are read from the stresses, in the ground state's own method and magnetic order. The moduli are Hill's means for a dense polycrystal at 0 K. They say how a perfect crystal gives at first, and nothing of when it yields or breaks. Our DFT code, VASP or ABINIT gives the forces and stresses, and our own scripts fit the constants to them. Outside our DFT code they also relax the atoms, and they correct VASP's stress for its cutoff."}, "notes": ["VASP strained the relaxed crystal, in LAK."], "structure": {"cell": {"a": 5.4, "b": 2.848, "c": 5.579, "beta": 111.38}, "sites": [["Na", "2a", 0, 0, 0], ["Ni", "2d", 0, 0.5, 0.5], ["O", "4i", 0.2138, 0, 0.6996]], "relaxed_in": "LAK", "starting_structure": "a measured one from the Crystallography Open Database"}, "values": {"bulk_modulus_in_GPa": null, "shear_modulus_in_GPa": null, "Young's_modulus_in_GPa": null}, "notes_on_the_results": {"notes": ["Stiffness: no result. A strained cell's calculation didn't finish."]}, "run_times": {"this_calculation": ["The learned potential PET-OMat, finite-difference Hessian to precondition DFT's relaxation, 8 runs (4 atoms): 9 to 10 s each on 4 vCPUs (AMD EPYC), summing to 73 s.", "VASP, LAK relaxation in a fixed cell for the elastic constants, 4 runs (4 atoms, 26×26×26 k-mesh, spin-polarised, 3 steps): 2.0 to 3.7 h each on 32 vCPUs, summing to 11 h.", "VASP, LAK relaxation in a fixed cell for the elastic constants, unfinished (4 atoms, 26×26×26 k-mesh, spin-polarised): 5.0 h on 32 vCPUs (AMD EPYC).", "Together these used 503 vCPU-hours."]}}